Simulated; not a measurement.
{"formula": "SrLaFeO4", "space_group": "I4mm", "property": "infrared spectrum", "method": {"name": "r²SCAN+U (U = 2.5 eV on Fe), from the harmonic vibrations at Γ and the Born charges, with those charges from Berry phases, and with the electronic permittivity in HSE06", "program": "dft", "known_error": "In our tests of r²SCAN on 200 measured infrared and Raman lines of 41 crystals, half of the frequencies were within 1.6% and nine in ten within 7%, soft ones worst, but no intensity was compared with a measurement; none of those tests was on a magnet."}, "notes": ["In our tests HSE06's electronic permittivity was 5% below the measured one in MnO, and 7 to 25% below PBEsol+U's in four oxides.", "By symmetry, the optical modes are B1, seen in Raman spectra alone; and 5A1 + 6E, seen in both Raman and infrared spectra.", "Only a few kinds of bond are examined in naming a mode's motion, so it may also stretch others.", "The magnetic order has less symmetry than the atoms, and the modes are averaged over its domains, so any splitting that it causes is left out.", "The lines are at their harmonic, transverse frequencies. Stability away from Γ wasn't calculated. Intensities are areas, averaged over directions and for a mole of the formula as it's written. A relative one has the largest as 100, and is null where symmetry forbids the line. Brackets give the direction of the field that is absorbed. Only the main shares of the kinetic energy are given.", "The remaining notes are on the crystal's structure and ground state.", "In our tests on oxides, the gap in r²SCAN with a U missed measured ones by 0.5 eV on average, and was about as often too wide as too narrow.", "r²SCAN+U can choose the wrong magnetic order, or give one to a crystal that really has none."], "caution": "Some of these results are doubtful; see the notes after them.", "structure": {"cell": {"a": 3.885, "c": 12.613}, "sites": [["Sr", "2a", 0, 0, 0], ["La", "2a", 0, 0, 0.2836], ["Fe", "2a", 0, 0, 0.6361], ["O", "2a", 0, 0, 0.4713], ["O", "2a", 0, 0, 0.8092], ["O", "4b", 0, 0.5, 0.1477]], "relaxed_in": "r²SCAN+U (U = 2.5 eV on Fe)", "starting_structure": "a calculated one from the Materials Project"}, "values": {"infrared_active_lines": 11, "strongest_line_cm-1": 245, "its_intensity_km_per_mol": 2100, "total_intensity_km_per_mol": 6750, "highest_polar_longitudinal_frequency_cm-1": 711, "lines": [{"frequency_cm-1": 83, "symmetry": "E (⊥ c)", "relative_intensity": 23, "raman_active": true, "kinetic_energy": "La 52%, O 24%, Sr 20%"}, {"frequency_cm-1": 133, "symmetry": "E (⊥ c)", "relative_intensity": 46, "raman_active": true, "kinetic_energy": "Sr 52%, O 41%"}, {"frequency_cm-1": 195, "symmetry": "A1 (∥ c)", "relative_intensity": 0, "raman_active": true, "kinetic_energy": "Fe 62%, Sr 32%"}, {"frequency_cm-1": 221, "symmetry": "A1 (∥ c)", "relative_intensity": 6, "raman_active": true, "kinetic_energy": "La 57%, Sr 30%"}, {"frequency_cm-1": 226, "symmetry": "E (⊥ c)", "relative_intensity": 2, "raman_active": true, "kinetic_energy": "O 59%, Fe 33%"}, {"frequency_cm-1": 243, "symmetry": "E (⊥ c)", "relative_intensity": 0, "raman_active": true, "kinetic_energy": "O 97%"}, {"frequency_cm-1": 245, "symmetry": "A1 (∥ c)", "relative_intensity": 100, "raman_active": true, "kinetic_energy": "O 73%", "motion": "stretches Fe–O"}, {"frequency_cm-1": 263, "symmetry": "B1", "relative_intensity": null, "raman_active": true, "kinetic_energy": "O 100%"}, {"frequency_cm-1": 308, "symmetry": "E (⊥ c)", "relative_intensity": 85, "raman_active": true, "kinetic_energy": "O 67%, Fe 32%"}, {"frequency_cm-1": 466, "symmetry": "A1 (∥ c)", "relative_intensity": 0, "raman_active": true, "kinetic_energy": "O 98%", "motion": "stretches Fe–O"}, {"frequency_cm-1": 497, "symmetry": "A1 (∥ c)", "relative_intensity": 7, "raman_active": true, "kinetic_energy": "O 98%"}, {"frequency_cm-1": 627, "symmetry": "E (⊥ c)", "relative_intensity": 53, "raman_active": true, "kinetic_energy": "O 92%", "motion": "stretches Fe–O"}]}, "ground_state": {"method": "r²SCAN+U", "program": "dft", "energy_above_hull_meV_per_atom": 11, "magnetic_order": "antiferromagnetic"}, "notes_on_the_results": {"notes": ["The second strongest line, at 308 cm⁻¹, is 85% as strong as the strongest, so a small error could make them change places.", "The Born charges, as means over directions and each element's atoms, are 2.49 for Sr, 4.11 for La, 3.89 for Fe and −2.62 for O. A line's dipole needn't follow from the mean Born charges, since their principal values run from −4.03 to −1.88 for O.", "The remaining notes are on the crystal's structure and ground state.", "The crystal lies 11 meV per atom above another structure of this formula, one from our own calculations in space group P4/nmm."]}, "run_times": {"this_property": ["r²SCAN+U finite-difference Γ-point phonons with their ground state (14 atoms, 96 k-points, spin-polarised): 2.7 min on 16 vCPUs (AMD EPYC).", "r²SCAN+U single point with Berry-phase polarisation, 19 runs (14 atoms, 6×6×6 k-mesh, spin-polarised): 12 to 37 s each on 16 vCPUs (AMD EPYC), summing to 7.6 min.", "HSE06 single point (14 atoms, 36 k-points, spin-polarised): 28 s on 16 vCPUs (AMD EPYC).", "HSE06 DFPT permittivity and Born charges with their ground state (14 atoms, 36 k-points, further k-points of its own for the field's response, spin-polarised): 4.2 min on 32 vCPUs (AMD EPYC).", "Together these used 5.1 vCPU-hours."]}}